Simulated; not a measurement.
{"formula": "NaMgPuCl6", "space_group": "P-31c", "property": "magnetic ordering temperature, exchange couplings and magnons", "method": {"name": "r²SCAN+U (U = 1 eV on Pu) fit to collinear orders' energies, with a classical Monte Carlo", "program": "The DFT code and UppASD 6.0.2", "known_error": "Our tests had too few crystals with such spins to give its error."}, "notes": ["These values belong to the calculated collinear order, which may well not be the real one, and another order would have others.", "The couplings are from the energies of collinear orders, with the relaxed crystal held. 9 runs were made, in cells of up to 36 atoms. The k-meshes have 12 to 32 points. The order's distortion, which is averaged out of the structure, is left out of these runs too. It lowers the calculated order, so the model can understate that order's stability and its ordering temperature.", "The remaining notes are on the crystal's structure and ground state.", "With spin–orbit coupling a gap in r²SCAN+U is usually too narrow, so it needn't be nearer the real one than the gap without.", "r²SCAN+U can choose the wrong magnetic order, or give one to a crystal that really has none."], "caution": "Some of these results are doubtful; see the notes after them.", "structure": {"cell": {"a": 6.76, "c": 12.118}, "sites": [["Na", "2b", 0, 0, 0], ["Mg", "2c", "1/3", "2/3", 0.25], ["Pu", "2d", "2/3", "1/3", 0.25], ["Cl", "12i", 0.0254, 0.364, 0.1313]], "relaxed_in": "r²SCAN+U (U = 1 eV on Pu)", "starting_structure": "a calculated one from the Alexandria database"}, "values": {"curie_temperature_K": null}, "ground_state": {"method": "r²SCAN+U", "program": "dft", "energy_above_hull_meV_per_atom": 24, "magnetic_order": "ferromagnetic", "kind_of_order_is_decided_in_this_method": false}, "notes_on_the_results": {"notes": ["Because of the f moments of Pu, none of the figures below is given as a value.", "They are fitted to E = −Σ J e·e over pairs of unit vectors, so a positive J favours parallel spins. There are 2 couplings, out to 7.2 Å, which take in those of longer bonds. The fit misses the energies by 0.00 meV per spin, where those energies span 0.03 meV per spin. The spins are Pu 5.0 μB, by the orders' net moments. Spin–orbit coupling is left out, and the functional describes the f moments of Pu badly, so what follows may be far from the truth.", "No coupling reaches 0.01 meV, so its spins are as good as free, and there are no values.", "The remaining notes are on the crystal's structure and ground state.", "The ground state's moments on plutonium are the spins alone, without the orbital moments that spin–orbit coupling brings. The real moments on plutonium, and their order, may be quite different, or they may vanish.", "The magnetic order is undecided, since the lowest states are too close to rank with confidence.", "An order of the f orbitals strains the crystal by up to 0.3%, which is averaged out in the structure that is given."]}, "run_times": {"this_property": ["r²SCAN+U single point, 2 runs (18 atoms, 32 k-points, spin-polarised): 2.5 to 3.3 min each on 4 vCPUs (Intel Xeon).", "r²SCAN+U single point, 7 runs (36 atoms, spin-polarised): from 72 s (12 k-points) to 2.5 min (16 k-points) on 16 vCPUs (Intel Xeon), summing to 11 min.", "Together these used 3.4 vCPU-hours."]}}